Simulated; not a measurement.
{"formula": "SbSiTe3", "space_group": "R-3", "property": "point defect", "of": {"defect": "Se on Te's site"}, "method": {"name": "r²SCAN+rVV10 supercell at one k-point, searched from several starting structures in PBEsol, corrected for its size, and set against HSE06's band edges", "program": "VASP 6.6.1, with our DFT code for the band edges and the permittivity, and pydefect 0.10.1 for the correction", "known_error": "This sort of defect wasn't checked systematically, but donors' levels deeper than 0.1 eV were 0.4 eV from measured ones on average, and anion vacancies' 0.6 eV; formation energies were 0.5 eV off for Schottky and Frenkel pairs, nearly all in halides, and a like calculation of neutral oxygen vacancies was 0.8 eV off."}, "notes": ["Charges from +2 to −2 were calculated, in a supercell of 50 atoms whose images lie 11.0 Å apart. There, at one mean-value k-point, away from Γ, VASP relaxed 13 defect structures with PBEsol, and then, with r²SCAN+rVV10, the best at each charge that the defect held. A relaxation stops, often at its first step in the second functional, once it is predicted to gain under 4 meV more in the first or 8 meV in the second, and that gain is counted. One that runs out of steps may have up to 50 meV left. The size correction (after Kumagai and Oba) uses a static permittivity of 11 to 45 by axis.", "An electron that might trap itself beside it wasn't sought. Only the nearest neighbours are listed, so longer bonds may be left out.", "The remaining notes are on the crystal's structure and ground state.", "Without spin–orbit coupling, a narrow gap in r²SCAN+rVV10 of a compound of Sb, Te, Hg or Tl can be too wide as well as too narrow.", "With spin–orbit coupling a gap in r²SCAN+rVV10 is usually too narrow, so it needn't be nearer the real one than the gap without."], "values": {"host_band_gap_eV": 0.92, "stable_charges": [0], "transition_levels": [], "formation_energy_with_fermi_level_at_valence_band_top_eV": {"0": 0.17, "-2": 2.27}, "formation_energy_with_fermi_level_in_mid_gap_eV": 0.17, "growth_for_these_energies": {"favours_the_defect": "most", "chemical_potentials_from_elements_at_0_K_eV": {"Se": -0.74, "Te": -0.22}, "in_equilibrium_with": ["elemental Sb", "solid Sb₈Te₉", "solid SiSe₂ (structure by analogy)"]}}, "structure": {"cell": {"a": 7.204, "c": 21.642}, "sites": [["Sb", "6c", 0, 0, 0.1666], ["Si", "6c", 0, 0, 0.4468], ["Te", "18f", -0.0001, 0.3321, 0.5904]], "relaxed_in": "r²SCAN+rVV10", "starting_structure": "a calculated one from the Open Quantum Materials Database"}, "ground_state": {"method": "r²SCAN+rVV10", "program": "our DFT code", "energy_above_hull_meV_per_atom": 0, "magnetic_order": "none"}, "notes_on_the_results": {"notes": ["Aligned by the mean electrostatic potential, HSE06's valence-band top lies 0.14 eV below r²SCAN+rVV10's, and its conduction-band bottom 0.08 eV above r²SCAN+rVV10's, whose gap is 0.71 eV with the supercell's settings. These values leave out spin–orbit coupling, which narrows the ground state's gap by 0.22 eV. Unless it is said below, a deep level stays put while those edges move, so its depth changes by that edge's shift.", "The defect is neutral at every Fermi level, with no level in the gap. No negative state was found to be stable in the gap (though the crossing (0/−2) lies only 0.13 eV inside the conduction band).", "At a charge of 0, it has 1 Si at 2.29 Å, where Te had 1 Si at 2.52 Å.", "At a charge of −2 it or the atoms near it can rearrange, but the best such structure that was found misses being stable by 0.26 eV where it comes nearest: it has 1 Si at 2.61 Å and 2 Sb at 2.67 to 2.75 Å, where Te had 1 Si at 2.52 Å, and lies 0.5 Å off the site, and 2 Si atoms have moved 0.7 to 0.8 Å off their sites."]}, "run_times": {"this_property": ["Our DFT code, r²SCAN single point, 2 runs (10 atoms): 11 s (32 k-points) and 14 s (5×5×5 k-mesh) on 4 vCPUs (Intel Xeon).", "Our DFT code, r²SCAN single point with band energies, 5 runs (10 atoms): from 12 s (4×4×4 k-mesh, bands at 4 k-points) to 41 s (81 k-points, bands at 90 k-points) on 4 vCPUs (Intel Xeon), summing to 1.7 min.", "Our DFT code, HSE06 single point with band energies (10 atoms, 4×4×4 k-mesh, bands at 2 k-points): 79 s on 16 vCPUs (AMD EPYC).", "Our DFT code, r²SCAN DFPT Γ-point phonons, permittivity and Born charges with their ground state (10 atoms, 5×5×5 k-mesh, further k-points of its own for the field's response): 8.8 min on 4 vCPUs (Intel Xeon 6975P-C).", "pydefect, finite-size charge corrections, 13 runs: 2 to 3 s each on 4 vCPUs (AMD EPYC), summing to 31 s.", "Its runs, timed or not, include those on the perfect crystal, and any on an element, but not those behind its hull of competing phases."]}}